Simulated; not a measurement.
{"formula": "Pd6CuAg", "space_group": "P4/mmm", "property": "magnetic ground state among collinear orders", "method": {"name": "r²SCAN", "program": "dft", "known_error": "On metals with no moment on V to Ni or in an f shell in our tests, it told rightly whether a magnet has a net moment or is an antiferromagnet in 4 of 7, gave moments to 7 of 18 that have no magnetic order, and made weak magnets' moments several times too large. Its competing phases and elements may have used any of our builds. Put on one zero, their energies agreed within 0.13 meV per atom in nine of ten, but about one magnetic run in fifty ended in another state."}, "notes": ["The moments are spins alone, and a site's is that within a sphere whose radius is about 0.4 of its atom's shortest bond.", "A label such as Pd1 counts that element's sites, in the structure's order."], "caution": "Some of these results are doubtful; see the notes after them.", "values": {"magnetic_order": "ferromagnetic", "kind_of_order_is_decided_in_this_method": false, "net_moment_μB_per_formula_unit": 0.56, "magnetisation_T": 0.055, "site_moments_μB": {"Pd1": 0.12, "Pd2": 0.08, "Pd3": 0.1}, "spin_polarisation_at_fermi_level_percent": -7, "list_of_orders": [{"order": "parallel spins", "energy_meV_per_magnetic_atom": -1.7}, {"order": "no moments", "energy_meV_per_magnetic_atom": 0}]}, "structure": {"cell": {"a": 3.894, "c": 7.8}, "sites": [["Pd", "1a", 0, 0, 0], ["Pd", "1b", 0, 0, 0.5], ["Pd", "4i", 0, 0.5, 0.2404], ["Cu", "1c", 0.5, 0.5, 0], ["Ag", "1d", 0.5, 0.5, 0.5]], "relaxed_in": "r²SCAN", "starting_structure": "a calculated one from the Alexandria database"}, "ground_state": {"method": "r²SCAN", "program": "dft", "energy_above_hull_meV_per_atom": 7}, "notes_on_the_results": {"notes": ["By their coarse meshes of k-points, the list's energies can be several meV off.", "The polarisation is averaged over about 0.1 eV, and is negative since it favours the minority spin.", "The magnetic order is undecided, since the lowest states are too close to rank with confidence. One of them has no moments, and the values are for another. DFT often gives a metal weak moments that the real one lacks, so this one's may not be real.", "This is the lowest state found from seven collinear starts. The list's distances and energies, per Pd, are from rougher runs with fewer k-points, on the structure relaxed from parallel spins. With the two compared states relaxed and with the full k-points, the best other state lies 0.3 meV per Pd higher."]}}